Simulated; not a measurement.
{"formula": "FeSe2", "space_group": "Pnnm", "property": "relaxed structure and ground state", "method": {"name": "PBEsol", "program": "dft", "in_general": "The crystal is relaxed with density functional theory in a plane-wave PAW code, using PBEsol, a GGA functional, with spin. DFT starts from a learned potential's guess (PET-MAD or PET-OMat) where that lies near the starting structure, and from the starting structure too where the guess goes far. A few collinear magnetic orders are tried wherever a moment survives, and the relaxation keeps the starting symmetry unless such an order lowers it. All this is at 0 K, for perfectly ordered crystals, without zero-point energy, spin–orbit coupling, a Hubbard U or long-range dispersion forces."}, "structure": {"cell": {"a": 4.722, "b": 5.689, "c": 3.546}, "sites": [["Fe", "2a", 0, 0, 0], ["Se", "4g", 0.2188, 0.3667, 0]], "relaxed_in": "PBEsol", "starting_structure": "a measured one from the Crystallography Open Database", "before_relaxation": {"space_group": "Pnnm", "cell": {"a": 4.788, "b": 5.778, "c": 3.582}, "sites": [["Fe", "2a", 0, 0, 0], ["Se", "4g", 0.2148, 0.3692, 0]]}}, "values": {"volume_Å3_per_atom": 15.88, "density_g_per_cm3": 7.45, "formation_energy_eV_per_atom": -0.456, "band_gap_eV": 0.34, "least_direct_gap_eV": 0.89, "magnetic_order": "none"}, "measured": ["Measured at 198 K: a = 4.788 Å, b = 5.778 Å and c = 3.582 Å (Lavina et al., Crystals, 2018; COD 9017436). The relaxed volume is 3.9% smaller. In the measured cell, the relaxed fractional coordinates put every atom within 0.03 Å of its measured place."], "notes_on_the_results": {"notes": ["Relaxed FeSe₂: space group Pnnm, 6 atoms in the primitive cell, 15.88 Å³ per atom, 7.45 g/cm³", "Neighbours: Fe has 6 Se (2 at 2.33 and 4 at 2.34 Å) [FeSe₆ octahedron, angles 82 to 98°]. Se has 3 Fe (1 at 2.33 and 2 at 2.34 Å) and 1 Se at 2.56 Å. The shortest Fe–Fe distance is 3.55 Å.", "Formation energy: −0.456 eV per atom, from hcp Fe (space group P6_3/mmc, antiferromagnetic in PBEsol, unlike the real metal; PBEsol puts this form 37 meV per atom lower than bcc Fe) and trigonal Se (space group P3_121).", "Magnetism: no moments. No lower state came from starting with parallel or opposed spins.", "Band gap (PBEsol): 0.34 eV, indirect, from a point near k = (0.36, 0, 0) to the zone-boundary point k = (0, 0.5, 0.5). The least direct gap is 0.89 eV, at a point near k = (0, 0.43, 0.35). Here k is in the reciprocal axes of the conventional cell."]}, "run_times": {"this_calculation": ["PBEsol single point, 14 runs: from 3 s (6 atoms, 120 k-points, light settings) to 16 s (12 atoms, 189 k-points, spin-polarised, light settings) on 4 vCPUs (AMD EPYC), summing to 1.7 min.", "PBEsol relaxation (6 atoms, 200 k-points, 6 steps): 5 s on 4 vCPUs (AMD EPYC).", "PBEsol single point with band energies, 6 runs (6 atoms, 240 k-points): from 3 s (bands at 15 k-points) to 7 s (bands at 237 k-points) on 4 vCPUs (AMD EPYC), summing to 27 s.", "Together these used 8.8 vCPU-minutes."]}}